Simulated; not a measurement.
{"property": "energy of a planar fault", "host": "Al", "host_structure": "fcc", "fault": "twin lamella three spacings thick on (1 1 1)", "series": ["The twin lamella three spacings thick on (1 1 1) in fcc crystals", "Planar faults in fcc Al"], "definition": "The energy is the excess over the perfect crystal, for each unit of the fault's area. The energy is the whole inclusion's, with both its faces.", "method": "r²SCAN, with plane waves and PAW, in a periodic cell of 12 atoms with no vacuum, and one fault in its 28 Å. The stacking defines the structure, so none was searched for. The atoms and the cell relaxed along the normal, keeping the threefold symmetry. The plane waves faded out smoothly about a cutoff of 300 eV, with Gaussian smearing of 0.2 eV, and energies are taken to zero width. The k-mesh was 39×39×4, shifted off Γ. The DFT code's search for lower electronic states ran on each final structure, and included magnetic ones. PBEsol, RPBE and LDA repeated it as single points on r²SCAN's structures, at 300, 300 and 300 eV. The structures were scaled by 1.005 for PBEsol, 1.018 for RPBE and 0.997 for LDA, which brings the pure host to that functional's own volume. There is no spin–orbit coupling, and no vibration or temperature. Neighbours are listed out to 3.45 Å, or to 1.22 times the nearest one's distance if that is more.", "known_errors": "Against measured intrinsic faults in eight fcc metals, three of them from compilations, the median error was 7% (11 mJ/m²) in r²SCAN, 9% in PBEsol and 21% in RPBE. Other stackings weren't checked, nor any hcp metal but Co. Cells half as long again moved 14 faults' energies by 1.2 mJ/m² (0.5%) on average, and at most by 9 (2.5%). A metal's expansion is an estimate, corrected by its leftover stress and a guessed stiffness, and can differ by 0.05 Å from its relaxed structure's.", "fault_energy_mJ_per_m2": {"r2SCAN": 137, "PBEsol": 111, "RPBE": 105, "LDA": 117}, "agreement": "The methods agree on the sign. They span 32, or 27% of their mean size.", "at_the_fault_r2SCAN": {"energy_for_each_cell_of_the_plane_meV": 59.2, "area_of_that_cell_ang2": 6.91, "expansion_along_the_normal_ang": 0.05, "before_relaxing_mJ_per_m2": 142, "layers_by_cubic_or_hexagonal_stacking": "cccchcchcccc", "nearest_inequivalent_atoms": [{"element": "Al", "height_ang": -3.47, "stacking": "hexagonal", "neighbours_ang": "6 Al at 2.825, 6 Al at 2.839"}, {"element": "Al", "height_ang": -1.15, "stacking": "cubic", "neighbours_ang": "3 Al at 2.817, 6 Al at 2.825, 3 Al at 2.839"}]}, "perfect_crystal_r2SCAN": {"space_group": "Fm-3m (225)", "unstrained_cell_to_which_the_indices_refer": {"a_ang": 3.995, "b_ang": 3.995, "c_ang": 3.995, "alpha": 90.0, "beta": 90.0, "gamma": 90.0}, "bulk_modulus_at_fixed_shape_and_sites_GPa": 92, "atoms": [{"element": "Al", "neighbours_ang": "12 Al at 2.825"}]}, "structure_r2SCAN": {"space_group": "P-3m1 (164)", "cell_ang": [[2.825, 0.0, 0.0], [1.412, 2.446, 0.0], [0.0, 0.0, 27.728]], "atoms_ang": ["Al 0.000 0.000 -0.024", "Al 2.825 1.631 2.282", "Al 1.412 0.815 4.590", "Al 0.000 0.000 6.890", "Al 2.825 1.631 9.214", "Al 0.000 0.000 11.537", "Al 1.412 0.815 13.834", "Al 2.825 1.631 16.158", "Al 1.412 0.815 18.482", "Al 0.000 0.000 20.781", "Al 2.825 1.631 23.090", "Al 1.412 0.815 25.395"]}, "run_times": ["r²SCAN relaxation of the perfect crystal, in the DFT code (1 atoms): 9 s on 8 vCPUs (AMD EPYC).", "r²SCAN relaxation of a fault, with single points of it and of the perfect crystal, in the DFT code (12 atoms): 128 s on 16 vCPUs (AMD EPYC 9755).", "PBEsol search for the perfect crystal's volume, in the DFT code (1 atoms): 4 s on 8 vCPUs (AMD EPYC).", "PBEsol single points on r²SCAN's structures, in the DFT code (12 atoms): 54 s on 16 vCPUs (AMD EPYC 9755).", "RPBE search for the perfect crystal's volume, in the DFT code (1 atoms): 5 s on 8 vCPUs (AMD EPYC).", "RPBE single points on r²SCAN's structures, in the DFT code (12 atoms): 61 s on 16 vCPUs (AMD EPYC 9755).", "LDA search for the perfect crystal's volume, in the DFT code (1 atoms): 4 s on 8 vCPUs (AMD EPYC).", "LDA single points on r²SCAN's structures, in the DFT code (12 atoms): 42 s on 16 vCPUs (Intel Xeon 6975P-C)."]}